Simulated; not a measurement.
{"formula": "YRuSn3", "space_group": "I4mm", "property": "electric field gradients and quadrupole couplings", "method": {"name": "r²SCAN", "program": "dft", "known_error": "In our tests on 74 crystals, 83 quadrupole couplings of various elements lay typically 10% from the measured ones, and within 25% four times in five, though small ones can be far off."}, "notes": ["The gradients are for atoms at rest. Vzz is the tensor's principal value of largest size. A coupling is the size of eQVzz/h, for the isotope's tabulated quadrupole moment Q (Stone, IAEA, INDC(NDS)-0833, 2021). A site's number counts its element's sites in the structure's order.", "Spin–orbit coupling is left out, which can move the gradients at and beside Sn. In our tests it moved some heavy elements' by next to nothing, and Bi's in Bi₂Se₃ by over half."], "caution": "Some of these results are doubtful; see the notes after them.", "values": {"sites": {"Y": {"Vzz_1e21_V_per_m2": 0.35, "asymmetry": 0.0}, "Ru": {"Vzz_1e21_V_per_m2": -0.89, "asymmetry": 0.0, "Vzz_axis": "along c (towards a neighbouring Sn)", "isotope": "101Ru", "quadrupole_coupling_size_MHz": 9.91, "highest_NQR_line_MHz": 2.97}, "Sn1": {"Vzz_1e21_V_per_m2": -17.0, "asymmetry": 0.0}, "Sn2": {"Vzz_1e21_V_per_m2": 26.9, "asymmetry": 0.73}}}, "structure": {"cell": {"a": 4.692, "c": 11.026}, "sites": [["Y", "2a", 0, 0, 0], ["Ru", "2a", 0, 0, 0.3308], ["Sn", "2a", 0, 0, 0.5562], ["Sn", "4b", 0, 0.5, 0.2371]], "relaxed_in": "r²SCAN", "starting_structure": "a guess, made by putting other elements into a known structure and scaling its cell"}, "ground_state": {"method": "r²SCAN", "program": "dft", "energy_above_hull_meV_per_atom": 172, "magnetic_order": "none"}, "notes_on_the_results": {"notes": ["By Löwdin's projections, Ru's d orbitals hold 7.71 electrons, and dxy + dx²−y² − (dxz + dyz)/2 − dz² is −0.01, with z along the axis of Vzz. These counts move charge from anions to cations, so they compare only between sites with like neighbours, and to about 0.03 electron. A positive imbalance makes Vzz more positive, but uneven p orbitals, which aren't counted, often outweigh it.", "At Y, Sn1 and Sn2, a coarser mesh of k-points may change the gradient by up to a quarter, or by 0.04 × 10²¹ V/m² where it is small.", "The remaining notes are on the crystal's structure and ground state.", "Another structure of this formula, one built by analogy with a form of SmRuSn₃, in space group Pm-3n, lies 135 meV per atom below the crystal."]}, "run_times": {"this_property": ["r²SCAN single point with electric field gradients (5 atoms, 3,888 k-points): 11 s on 16 vCPUs (AMD EPYC).", "r²SCAN single point with electric field gradients (5 atoms, 1,600 k-points): 39 s on 4 vCPUs (Intel Xeon).", "r²SCAN single point (5 atoms, 864 k-points): 21 s on 4 vCPUs (Intel Xeon).", "Together these used 6.9 vCPU-minutes."]}}